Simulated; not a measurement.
{"series": "The ions of Mo(NtBu)(NMe2)ₙ, in the gas", "what_changes": "the number of NMe2 ligands, n", "about": "These values are gathered from the members' own records, and the series may have further members that aren't given here. A pair of members is compared in the methods that have both. The methods disagree on it if two put it in opposite orders, each by more than any stated margin, and it's otherwise too close to tell if one is within that margin. Signs are counted likewise. A percentage is null where the mean size is within the margin. Agreement between methods doesn't show that they're right.", "quantities": [{"quantity": "the vertical ionisation energy, in eV", "methods_and_checks": ["Single points in PySCF, in a triple-zeta basis with diffuse functions (quadruple zeta for CCSD(T)), on ωB97X-D3(BJ) structures, with a shared spin–orbit shift and, unless the value is vertical, zero-point energy. A member may never have been made. The check that follows covers only the members that are marked as within it. On 24 measured vertical ionisation energies of transition metals' compounds (d⁰ and d¹⁰ halides and oxides, metallocenes and two carbonyls), ωB97M-V is off by a mean of 0.22 eV (2.3%), which passes the limit of 5% that was set beforehand, as do its trends."], "members": [{"member": "Mo(NtBu)", "note": "The methods disagree on the spin of Mo(NtBu): the quintet is lower in PBE0-D3(BJ) and r²SCAN-D4, by up to 0.35 eV. The relaxed Mo(NtBu) is taken as the triplet in every method. In the reference determinant of B2GP-PLYP-D3(BJ), Mo(NtBu)⁺ at the neutral's structure is a mixture of spins (⟨S²⟩ is 4.17, against 3.75 for a pure quartet), which makes B2GP-PLYP-D3(BJ) less sure. Its own record has more doubts.", "ωB97M-V": 6.01, "PBE0-D3(BJ)": 5.67, "r²SCAN-D4": 5.54, "B2GP-PLYP-D3(BJ)": 6.03, "CCSD(T)": 6.06}, {"member": "Mo(NtBu)(NMe2)", "note": "In the reference determinant of B2GP-PLYP-D3(BJ), Mo(NtBu)(NMe2)⁺ at the neutral's structure is a mixture of spins (⟨S²⟩ is 2.17, against 2.00 for a pure triplet), which makes B2GP-PLYP-D3(BJ) less sure. In PBE0-D3(BJ) and r²SCAN-D4, Mo(NtBu)(NMe2)⁺ at the neutral's structure slid away from the electronic state that it started in.", "ωB97M-V": 6.96, "PBE0-D3(BJ)": 6.89, "r²SCAN-D4": 6.77, "B2GP-PLYP-D3(BJ)": 7.0}, {"member": "Mo(NtBu)(NMe2)2", "note": "The methods disagree on the spin of Mo(NtBu)(NMe2)2: the triplet is lower in PBE0-D3(BJ), by up to 0.02 eV. The relaxed Mo(NtBu)(NMe2)2 is taken as the singlet in every method.", "ωB97M-V": 5.71, "PBE0-D3(BJ)": 5.39, "r²SCAN-D4": 5.26, "B2GP-PLYP-D3(BJ)": 5.5}], "agreement": {"margin": 0.05, "all methods": {"on_each_member's_sign": {"agree": 3, "disagree": 0}, "on_each_pair's_order": {"agree": 3, "disagree": 0}}, "PBE0-D3(BJ) against ωB97M-V": {"on_each_member's_sign": {"agree": 3, "disagree": 0}, "on_each_pair's_order": {"agree": 3, "disagree": 0}, "mean_difference": -0.243, "mean_absolute_difference_as_percent_of_the_mean_size": 3.9, "mean_absolute_difference_in_changes_between_members_as_percent_of_their_mean_size": 21.6}, "r²SCAN-D4 against ωB97M-V": {"on_each_member's_sign": {"agree": 3, "disagree": 0}, "on_each_pair's_order": {"agree": 3, "disagree": 0}, "mean_difference": -0.37, "mean_absolute_difference_as_percent_of_the_mean_size": 5.9, "mean_absolute_difference_in_changes_between_members_as_percent_of_their_mean_size": 22.4}, "B2GP-PLYP-D3(BJ) against ωB97M-V": {"on_each_member's_sign": {"agree": 3, "disagree": 0}, "on_each_pair's_order": {"agree": 3, "disagree": 0}, "mean_difference": -0.05, "mean_absolute_difference_as_percent_of_the_mean_size": 1.4, "mean_absolute_difference_in_changes_between_members_as_percent_of_their_mean_size": 20.0}}}, {"quantity": "the adiabatic ionisation energy, in eV", "methods_and_checks": ["Single points in PySCF, in a triple-zeta basis with diffuse functions (quadruple zeta for CCSD(T)), on ωB97X-D3(BJ) structures, with a shared spin–orbit shift and, unless the value is vertical, zero-point energy. A member may never have been made. Each ion has the lowest form that any start reached. Other isomers weren't searched for, and may lie lower. The check that follows covers only the members that are marked as within it. On 23 measured adiabatic ionisation energies of transition metals' compounds (small oxides, carbonyls, Cp compounds and three monofluorides), ωB97M-V is off by a mean of 0.22 eV (2.9%), which passes the limit of 5% that was set beforehand, as do its trends."], "members": [{"member": "Mo(NtBu)", "note": "The methods disagree on the spin of Mo(NtBu): the quintet is lower in PBE0-D3(BJ) and r²SCAN-D4, by up to 0.35 eV. The relaxed Mo(NtBu) is taken as the triplet in every method. In the reference determinant of CCSD(T), Mo(NtBu) is a mixture of spins (⟨S²⟩ is 2.23, against 2.00 for a pure triplet), which makes CCSD(T) and B2GP-PLYP-D3(BJ) less sure. Its own record has more doubts.", "ωB97M-V": 5.99, "PBE0-D3(BJ)": 5.66, "r²SCAN-D4": 5.52, "B2GP-PLYP-D3(BJ)": 6.0, "CCSD(T)": 6.04}, {"member": "Mo(NtBu)(NMe2)", "note": "The methods disagree on the spin of Mo(NtBu)(NMe2)⁺: the singlet is lower in B2GP-PLYP-D3(BJ), by up to 0.02 eV. The relaxed Mo(NtBu)(NMe2)⁺ is taken as the triplet in every method. In the reference determinant of B2GP-PLYP-D3(BJ), Mo(NtBu)(NMe2)⁺ is a mixture of spins (⟨S²⟩ is 2.31, against 2.00 for a pure triplet), which makes B2GP-PLYP-D3(BJ) less sure.", "ωB97M-V": 6.3, "PBE0-D3(BJ)": 6.21, "r²SCAN-D4": 6.15, "B2GP-PLYP-D3(BJ)": 6.23}, {"member": "Mo(NtBu)(NMe2)2", "note": "The methods disagree on the spin of Mo(NtBu)(NMe2)2: the triplet is lower in PBE0-D3(BJ), by up to 0.02 eV. The relaxed Mo(NtBu)(NMe2)2 is taken as the singlet in every method.", "ωB97M-V": 5.68, "PBE0-D3(BJ)": 5.4, "r²SCAN-D4": 5.29, "B2GP-PLYP-D3(BJ)": 5.48}], "agreement": {"margin": 0.05, "all methods": {"on_each_member's_sign": {"agree": 3, "disagree": 0}, "on_each_pair's_order": {"agree": 3, "disagree": 0}}, "PBE0-D3(BJ) against ωB97M-V": {"on_each_member's_sign": {"agree": 3, "disagree": 0}, "on_each_pair's_order": {"agree": 3, "disagree": 0}, "mean_difference": -0.233, "mean_absolute_difference_as_percent_of_the_mean_size": 3.9, "mean_absolute_difference_in_changes_between_members_as_percent_of_their_mean_size": 38.7}, "r²SCAN-D4 against ωB97M-V": {"on_each_member's_sign": {"agree": 3, "disagree": 0}, "on_each_pair's_order": {"agree": 3, "disagree": 0}, "mean_difference": -0.337, "mean_absolute_difference_as_percent_of_the_mean_size": 5.6, "mean_absolute_difference_in_changes_between_members_as_percent_of_their_mean_size": 51.6}, "B2GP-PLYP-D3(BJ) against ωB97M-V": {"on_each_member's_sign": {"agree": 3, "disagree": 0}, "on_each_pair's_order": {"agree": 3, "disagree": 0}, "mean_difference": -0.0867, "mean_absolute_difference_as_percent_of_the_mean_size": 1.6, "mean_absolute_difference_in_changes_between_members_as_percent_of_their_mean_size": 33.9}}}, {"quantity": "the adiabatic electron affinity, in eV", "methods_and_checks": ["Single points in PySCF, in a triple-zeta basis with diffuse functions (quadruple zeta for CCSD(T)), on ωB97X-D3(BJ) structures, with a shared spin–orbit shift and, unless the value is vertical, zero-point energy. A member may never have been made. Each ion has the lowest form that any start reached. Other isomers weren't searched for, and may lie lower. The check that follows covers only the members that are marked as within it. On 36 measured adiabatic electron affinities of transition metals' compounds (mostly oxides and carbonyls, with only two halides), ωB97M-V is off by a mean of 0.20 eV (9.8%), which passes the limit of 12% that was set beforehand, as do its trends."], "members": [{"member": "Mo(NtBu)", "note": "The methods disagree on the spin of Mo(NtBu): the quintet is lower in PBE0-D3(BJ) and r²SCAN-D4, by up to 0.35 eV. The relaxed Mo(NtBu) is taken as the triplet in every method. In PBE0-D3(BJ) and r²SCAN-D4 the adiabatic affinity is above the vertical detachment energy, by up to 0.34 eV in electronic energy, which a method's own lowest structures and states couldn't give. These are single points on ωB97X-D3(BJ)'s, so at least one of the two values is poor there. Its own record has more doubts.", "ωB97M-V": 0.8, "PBE0-D3(BJ)": 0.86, "r²SCAN-D4": 1.02, "B2GP-PLYP-D3(BJ)": 0.62, "CCSD(T)": 0.77}, {"member": "Mo(NtBu)(NMe2)", "note": "In the reference determinant of B2GP-PLYP-D3(BJ), Mo(NtBu)(NMe2)⁻ is a mixture of spins (⟨S²⟩ is 2.26, against 2.00 for a pure triplet), which makes B2GP-PLYP-D3(BJ) less sure.", "ωB97M-V": 0.88, "PBE0-D3(BJ)": 0.57, "r²SCAN-D4": 0.5, "B2GP-PLYP-D3(BJ)": 0.75}, {"member": "Mo(NtBu)(NMe2)2", "note": "The methods disagree on the spin of Mo(NtBu)(NMe2)2: the triplet is lower in PBE0-D3(BJ), by up to 0.02 eV. The relaxed Mo(NtBu)(NMe2)2 is taken as the singlet in every method.", "ωB97M-V": 0.64, "PBE0-D3(BJ)": 0.61, "r²SCAN-D4": 0.61, "B2GP-PLYP-D3(BJ)": 0.4}], "agreement": {"margin": 0.05, "all methods": {"on_each_member's_sign": {"agree": 3, "disagree": 0}, "on_each_pair's_order": {"agree": 1, "disagree": 2}}, "PBE0-D3(BJ) against ωB97M-V": {"on_each_member's_sign": {"agree": 3, "disagree": 0}, "on_each_pair's_order": {"agree": 1, "disagree": 1, "too_close_to_tell": 1}, "mean_difference": -0.0933, "mean_absolute_difference_as_percent_of_the_mean_size": 17.2, "mean_absolute_difference_in_changes_between_members_as_percent_of_their_mean_size": 154.2}, "r²SCAN-D4 against ωB97M-V": {"on_each_member's_sign": {"agree": 3, "disagree": 0}, "on_each_pair's_order": {"agree": 1, "disagree": 2}, "mean_difference": -0.0633, "mean_absolute_difference_as_percent_of_the_mean_size": 27.2, "mean_absolute_difference_in_changes_between_members_as_percent_of_their_mean_size": 250.0}, "B2GP-PLYP-D3(BJ) against ωB97M-V": {"on_each_member's_sign": {"agree": 3, "disagree": 0}, "on_each_pair's_order": {"agree": 3, "disagree": 0}, "mean_difference": -0.183, "mean_absolute_difference_as_percent_of_the_mean_size": 23.7, "mean_absolute_difference_in_changes_between_members_as_percent_of_their_mean_size": 45.8}}}, {"quantity": "the peak of the total cross section for ionisation by electrons, in Å²", "methods_and_checks": ["The binary-encounter-Bethe (BEB) model, on PySCF's Hartree–Fock orbitals with its threshold moved to DFT's ionisation energy, or on G₀W₀'s levels from ωB97X-D3(BJ). Both have core potentials beyond Ne. On 1 measured peak cross section of a transition metal's compound, BEB on Hartree–Fock's levels is off by 0.30 Å² (2.0%), but that is too few to judge."], "members": [{"member": "Mo(NtBu)", "note": "The methods disagree on the spin of Mo(NtBu): the quintet is lower in PBE0-D3(BJ) and r²SCAN-D4, by up to 0.35 eV. The relaxed Mo(NtBu) is taken as the triplet in every method. In the reference determinant of CCSD(T), Mo(NtBu) is a mixture of spins (⟨S²⟩ is 2.23, against 2.00 for a pure triplet), which makes CCSD(T) and B2GP-PLYP-D3(BJ) less sure.", "BEB on Hartree–Fock's levels": 17.2, "BEB on G₀W₀'s levels": 21.1}, {"member": "Mo(NtBu)(NMe2)", "BEB on Hartree–Fock's levels": 25.3, "BEB on G₀W₀'s levels": 29.6}, {"member": "Mo(NtBu)(NMe2)2", "note": "The methods disagree on the spin of Mo(NtBu)(NMe2)2: the triplet is lower in PBE0-D3(BJ), by up to 0.02 eV. The relaxed Mo(NtBu)(NMe2)2 is taken as the singlet in every method.", "BEB on Hartree–Fock's levels": 33.9, "BEB on G₀W₀'s levels": 39.0}], "agreement": {"BEB on G₀W₀'s levels against BEB on Hartree–Fock's levels": {"on_each_member's_sign": {"agree": 3, "disagree": 0}, "on_each_pair's_order": {"agree": 3, "disagree": 0}, "mean_difference": 4.43, "mean_absolute_difference_as_percent_of_the_mean_size": 17.4, "mean_absolute_difference_in_changes_between_members_as_percent_of_their_mean_size": 7.2}}}, {"quantity": "the mean static electronic polarisability, in Å³", "methods_and_checks": ["ωB97M-V without its VV10 term, in PySCF, with all electrons in x2c-TZVPPall and diffuse functions. The polarisability is the electronic part alone, from the dipole in small static fields. The check that follows covers only the members that are marked as within it. On 16 measured polarisabilities (of hydrides, halides, three metallocenes and OsO4), ωB97M-V is off by a mean of 0.31 Å³ (3.6%), which passes the limit of 6% that was set beforehand, as do its trends."], "members": [{"member": "Mo(NtBu)", "note": "The methods disagree on the spin of Mo(NtBu): the quintet is lower in PBE0-D3(BJ) and r²SCAN-D4, by up to 0.35 eV. The relaxed Mo(NtBu) is taken as the triplet in every method. In the reference determinant of CCSD(T), Mo(NtBu) is a mixture of spins (⟨S²⟩ is 2.23, against 2.00 for a pure triplet), which makes CCSD(T) and B2GP-PLYP-D3(BJ) less sure.", "ωB97M-V": 24.5}, {"member": "Mo(NtBu)(NMe2)", "ωB97M-V": 22.5}, {"member": "Mo(NtBu)(NMe2)2", "note": "The methods disagree on the spin of Mo(NtBu)(NMe2)2: the triplet is lower in PBE0-D3(BJ), by up to 0.02 eV. The relaxed Mo(NtBu)(NMe2)2 is taken as the singlet in every method.", "ωB97M-V": 27.8}]}]}